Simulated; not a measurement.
{"formula": "Y2AgIn2", "space_group": "P4/mbm", "property": "orbital make-up of the electronic states", "method": {"name": "r²SCAN, with Löwdin's projections of the states", "program": "our DFT code", "known_error": "In our tests on 61 crystals, our DFT code and VASP agreed within 0.05 eV on a centre and 1 point on a share nine times in ten, but another choice of orbitals often changes a share by 10 to 60% of itself, and typically moves a centre by 0.1 eV, or by 0.3 for an early metal's d and 0.7 for a metal's p."}, "notes": ["Our DFT code projects the states on free atoms' orbitals, made orthogonal by Löwdin's method, and our own script averages over energy, so counts and shares are approximate.", "A shell's centre is the mean energy of the middle 80% of its filled states, over all its element's atoms, and its marks are the means around their 10% and 90% points. Its count includes its share of the bonds, so a formally empty shell has one too.", "Energies are from the Fermi level, and states are counted down to −12 eV, or −17 for Y 4d, In 5s and In 5p. A shell may have gaps between its marks, so its centre is a mean and needn't be a level. Weight in a distant band can pull a mark far out, and the centre too.", "Densities of states are of both spins, and are converged to about 5%, except beside narrow peaks and in dips. Those at the Fermi level are averaged over about 0.1 eV, so beside a steep edge they take in its tail.", "The rest of the states lies in shells that aren't named, such as most elements' outer s, or in no orbital, as between the atoms. Most metals' empty p shells aren't projected on, so their neighbours' counts and shares take in part of that weight.", "The d shell of Y is wide enough to take in part of the neighbours' states, so its weight in the filled states and at the Fermi level can be too high.", "These states are calculated without spin–orbit coupling, which would split In 5p."], "caution": "The crystal's structure or ground state is in some doubt; see the notes after the results.", "structure": {"cell": {"a": 7.356, "c": 4.72}, "sites": [["Y", "4g", 0.1663, 0.6663, 0], ["Ag", "2b", 0, 0, 0.5], ["In", "4h", 0.3601, 0.8601, 0.5]], "relaxed_in": "r²SCAN", "starting_structure": "a calculated one from the Alexandria database"}, "values": {"filled_shells": {"Y 4d": {"electrons_per_atom": 2.0, "centre_eV": -1.53, "lower_mark_eV": -5.4, "upper_mark_eV": -0.2}, "Ag 4d": {"electrons_per_atom": 9.7, "centre_eV": -4.79, "lower_mark_eV": -5.4, "upper_mark_eV": -4.3}, "In 5s": {"electrons_per_atom": 1.2, "centre_eV": -5.76, "lower_mark_eV": -7.5, "upper_mark_eV": -2.4}, "In 5p": {"electrons_per_atom": 2.5, "centre_eV": -2.03, "lower_mark_eV": -5.4, "upper_mark_eV": -0.5}}, "states_at_the_fermi_level_per_eV_per_atom": 0.65, "mean_states_per_eV_per_atom_in_ranges_from_the_fermi_level": {"−1.5 to 0 eV": 0.74, "−0.3 to 0 eV": 0.69, "0 to 0.3 eV": 0.53, "0 to 1.5 eV": 0.49}, "shares_at_the_fermi_level_percent": {"Y 4d": 63, "In 5p": 22, "Ag 4d": 2, "In 5s": 2, "the rest": 11}, "states_at_the_fermi_level_per_eV_per_atom_of_its_element": {"Y 4d": 1.02, "Ag 4d": 0.066, "In 5s": 0.025, "In 5p": 0.36}}, "ground_state": {"method": "r²SCAN", "program": "our DFT code", "energy_above_hull_meV_per_atom": 71, "magnetic_order": "ferromagnetic", "kind_of_order_is_decided_in_this_method": false}, "notes_on_the_results": {"notes": ["Within 1.5 eV of the Fermi level the density of states, per eV and atom and averaged over about 0.1 eV, is highest (0.88) at −0.70 eV. It stays above half of that from −1.58 to +0.23 eV, which reaches beyond those 1.5 eV. Within 1.5 eV of the Fermi level it is lowest (0.38) at +1.05 eV.", "The remaining notes are on the crystal's structure and ground state.", "The magnetic order is undecided, since the lowest states are too close to rank with confidence. DFT often gives a metal weak moments that the real one lacks, so this one's may not be real."]}, "run_times": {"this_property": ["Our DFT code, r²SCAN single point with density of states (10 atoms, 200 k-points, 1,134-point k-mesh for the density of states, spin-polarised): 24 s on 16 vCPUs (AMD EPYC)."]}}